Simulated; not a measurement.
{"material": "YZn₃ on Si(001)", "family": "metallic compounds on silicon and germanium", "design": {"semiconductor": "Si", "face": "(001)", "contact": "YZn3"}, "name": "YZn₃ on Si(001)", "semiconductor": "Si", "semiconductor_face": "(001)", "contact": "YZn3", "contact_structure": "relaxed from COD 2106397", "contact_space_group": "Pnma", "spin": "none, so any magnetic order is left out", "terminating_element": null, "segregated_element": null, "method": "Periodic cells of alternating semiconductor and contact, each with two interfaces and its own orientation of the contact, which takes the strain. The learned potential PET-MAD chose each cell's endings and arrangement. Our DFT code then relaxed all but the semiconductor's middle in r²SCAN (PAW, 480 eV). A barrier joins r²SCAN's Fermi level to the bulk's HSE06 band edges through the electrostatic potential in that middle, with spin–orbit coupling in the valence edge. It and the interface energy are means of the cell's two interfaces. The interface energy is against the bulk semiconductor and the strained contact, whose strain energy is the learned potential's, at the chemical potentials given, which are in the middle of any range that is left free, and against the pure element for any added atoms. That with no reservoir has each cell at the potentials that favour it least, of those that the two crystals allow. A relaxation has settled once its forces are under 0.12 eV/Å and the next step promises under 0.03 eV, or once they are under 0.35 eV/Å and two steps have gained under 0.03 eV.", "check_against_measurements": {"summary": "This method failed its comparison with measurements on such contacts. Against published barriers of 12 compound contacts on Si and Ge, half of them sputtered nitrides and most with one reading, it was 0.30 eV off (root mean square). The difference between two contacts was 0.36 eV off, which is worse than the 0.26 eV of predicting none, and had the right sign in only 7 of 18 pairs that differ by 0.2 eV or more. Three of the nitrides, including the worst miss, had an amorphous layer at the interface, which the calculation lacks, but it fails without them too. SiGe and interface energies are unchecked. So these values are this method's, and aren't known to be a real contact's.", "properties": {}}, "notes": ["every interface is clean and at 0 K; the search lets the outer 3 to 4 Å of each crystal mix, which for a reactive metal can take up most or all of the contact, as that may be only 11 Å thick", "the search is short and can miss the lowest arrangement, and the barriers have no image lowering or band bending", "the k-mesh is shifted to leave out the zone's centre, so states at a band's very edge aren't sampled; a negative barrier means that the Fermi level lies in the band, and its size is rough", "VASP supplied the band edges' small steps from the k-mesh to the true extrema, and the spin–orbit shift"], "caution": "Some of these results are doubtful; see the notes after them.", "electron_barrier_eV": 0.11, "hole_barrier_eV": 1.01, "hse06_band_gap_eV": 1.12, "interface_energy_J_per_m2": 0.55, "interface_energy_with_no_reservoir_J_per_m2": 0.98, "values_are": "means over the cells", "cells_without_a_result": 0, "barrier_standard_error_eV": 0.14, "barrier_standard_error_is": "from the 0.14 eV by which such a contact's cells usually scatter", "chemical_potentials_against_the_elements_eV": {"Si": 0.0, "Y": -0.83, "Zn": -0.28}, "cells": [{"contact_face": "(100)", "contact_strains_percent": [5.9, -3.6], "area_angstrom2": 88.8, "formula": "Si103Y27Zn64", "electron_barrier_eV": 0.11, "hole_barrier_eV": 1.01, "interface_energy_J_per_m2": 0.55, "rough_electron_barriers_at_the_semiconductors_upper_and_lower_faces_from_the_field_in_its_middle_eV": [0.22, 0.0], "k_mesh": [4, 4, 1], "largest_force_eV_per_angstrom": 0.118, "relaxation_settled": true, "thickest_mixed_layer_angstrom": 1.6, "contact_atoms": 91, "contact_atoms_over_3.6_angstrom_from_the_semiconductors": 62, "structure_from_the_learned_potential": {"lattice_angstrom": [[3.846, 7.693, 0.0], [-7.693, 7.693, 0.0], [-0.348, -3.959, 42.006]], "species": ["Zn", "Zn", "Zn", "Zn", "Y", "Y", "Y", "Y", "Zn", "Zn", "Zn", "Zn", "Zn", "Zn", "Zn", "Zn", "Zn", "Si", "Zn", "Zn", "Zn", "Y", "Y", "Y", "Y", "Y", "Si", "Si", "Si", "Si", "Si", "Si", "Si", "Si", "Si", "Si", "Si", "Si", "Si", "Si", "Si", "Si", "Si", "Si", "Si", "Si", "Si", "Si", "Si", "Si", "Si", "Si", "Si", "Si", "Si", "Si", "Si", "Si", "Si", "Si", "Si", "Si", "Si", "Si", "Si", "Si", "Si", "Si", "Si", "Si", "Si", "Si", "Si", "Si", "Si", "Si", "Si", "Si", "Si", "Si", "Si", "Si", "Si", "Si", "Si", "Si", "Si", "Si", "Si", "Si", "Si", "Si", "Si", "Si", "Si", "Si", "Si", "Si", "Si", "Si", "Si", "Si", "Si", "Si", "Si", "Si", "Si", "Si", "Si", "Si", "Si", "Si", "Si", "Si", "Si", "Si", "Si", "Si", "Si", "Si", "Si", "Si", "Y", "Y", "Si", "Si", "Si", "Si", "Si", "Si", "Y", "Zn", "Y", "Y", "Y", "Zn", "Zn", "Zn", "Zn", "Zn", "Zn", "Zn", "Zn", "Zn", "Zn", "Zn", "Zn", "Zn", "Zn", "Y", "Y", "Y", "Y", "Zn", "Zn", "Zn", "Zn", "Zn", "Zn", "Zn", "Zn", "Zn", "Zn", "Zn", "Zn", "Zn", "Y", "Y", "Y", "Y", "Zn", "Zn", "Zn", "Zn", "Zn", "Zn", "Zn", "Zn", "Zn", "Zn", "Zn", "Zn", "Y", "Y", "Y", "Y", "Zn", "Zn", "Zn", "Zn", "Zn", "Zn", "Zn", "Zn"], "cartesian_positions_angstrom": [[-5.527, 9.273, -15.965], [-1.689, 5.478, -15.959], [0.22, 9.214, -15.621], [-3.617, 13.05, -15.556], [3.122, 8.166, -15.169], [-0.711, 12.045, -15.14], [1.021, 4.313, -15.124], [-2.836, 8.168, -15.095], [-5.925, 6.836, -14.019], [-2.232, 2.927, -13.989], [-0.021, 7.258, -14.023], [-3.804, 11.063, -13.975], [-5.815, 9.399, -13.618], [-1.943, 5.488, -13.616], [-4.564, 13.412, -13.168], [-0.656, 9.611, -13.179], [-0.198, 2.519, -12.752], [-3.976, 6.28, -12.625], [0.24, 5.35, -12.496], [-3.722, 9.109, -12.439], [-6.92, 7.781, -11.931], [1.736, 7.814, -11.492], [-1.981, 11.698, -11.451], [-1.744, 7.571, -11.212], [-5.607, 11.36, -11.165], [-2.113, 3.93, -11.141], [-3.872, 13.587, -10.387], [-0.084, 9.679, -10.298], [-0.024, 1.864, -10.292], [-3.943, 5.967, -10.212], [0.082, 5.722, -10.123], [-3.762, 9.492, -10.099], [1.884, 9.58, -8.872], [-2.016, 13.523, -8.884], [2.014, 5.794, -8.828], [-5.787, 9.558, -8.841], [-1.931, 5.788, -8.81], [-1.874, 9.637, -8.774], [-1.929, 3.826, -7.507], [-5.734, 11.517, -7.503], [-1.916, 11.597, -7.49], [1.919, 7.698, -7.46], [-1.91, 7.703, -7.444], [-5.804, 7.685, -7.457], [3.832, 7.699, -6.1], [0.016, 3.851, -6.152], [0.006, 7.684, -6.104], [0.0, 11.547, -6.129], [-3.859, 7.691, -6.122], [-3.831, 11.536, -6.124], [0.0, 1.923, -4.76], [0.0, 5.77, -4.76], [0.0, 9.616, -4.76], [-3.846, 5.77, -4.76], [-3.846, 9.616, -4.76], [-3.846, 13.462, -4.76], [-1.923, 13.462, -3.4], [-5.77, 9.616, -3.4], [1.923, 5.77, -3.4], [1.923, 9.616, -3.4], [-1.923, 5.77, -3.4], [-1.923, 9.616, -3.4], [-5.77, 7.693, -2.04], [-5.77, 11.539, -2.04], [1.923, 7.693, -2.04], [-1.923, 3.846, -2.04], [-1.923, 7.693, -2.04], [-1.923, 11.539, -2.04], [0.0, 11.539, -0.68], [-3.846, 7.693, -0.68], [-3.846, 11.539, -0.68], [3.846, 7.693, -0.68], [0.0, 3.846, -0.68], [0.0, 7.693, -0.68], [-3.846, 5.77, 0.68], [-3.846, 9.616, 0.68], [-3.846, 13.462, 0.68], [0.0, 1.923, 0.68], [0.0, 5.77, 0.68], [0.0, 9.616, 0.68], [1.923, 9.616, 2.04], [-1.923, 5.77, 2.04], [-1.923, 9.616, 2.04], [-1.923, 13.462, 2.04], [-5.77, 9.616, 2.04], [1.923, 5.77, 2.04], [-1.923, 3.846, 3.4], [-1.923, 7.693, 3.4], [-1.923, 11.539, 3.4], [-5.77, 7.693, 3.4], [-5.77, 11.539, 3.4], [1.923, 7.693, 3.4], [3.846, 7.693, 4.76], [0.0, 3.846, 4.76], [0.0, 7.693, 4.76], [0.0, 11.539, 4.76], [-3.846, 7.693, 4.76], [-3.846, 11.539, 4.76], [-0.008, 1.923, 6.104], [0.02, 5.769, 6.114], [-0.007, 9.629, 6.114], [-3.838, 5.766, 6.125], [-3.846, 9.609, 6.13], [-3.876, 13.458, 6.142], [-1.921, 1.962, 7.444], [-1.895, 5.753, 7.449], [-1.924, 9.565, 7.49], [-1.937, 13.392, 7.478], [-5.787, 9.616, 7.477], [1.906, 5.8, 7.544], [-5.784, 7.647, 8.786], [-1.887, 3.86, 8.816], [-1.841, 7.631, 8.832], [1.911, 7.8, 8.857], [-1.94, 11.464, 8.866], [1.894, 3.836, 8.874], [-3.755, 7.759, 10.079], [-3.767, 3.906, 10.178], [0.017, 7.773, 10.276], [-0.057, 3.944, 10.288], [-0.075, 0.211, 10.282], [-3.888, 11.537, 10.383], [-1.928, 13.416, 10.985], [-5.624, 9.538, 11.068], [2.995, 5.985, 11.394], [0.558, 5.848, 11.54], [-0.159, 9.75, 11.546], [-3.956, 7.272, 12.386], [-2.3, 10.691, 12.427], [-0.222, 2.913, 12.455], [-3.027, 4.358, 13.138], [1.699, 9.155, 13.4], [-1.169, 7.922, 13.473], [-7.013, 7.888, 13.533], [-4.987, 11.936, 13.562], [-0.111, 5.211, 13.812], [-4.0, 9.192, 13.863], [-2.017, 12.821, 13.988], [1.579, 6.971, 14.71], [-4.115, 6.783, 14.89], [-0.482, 3.018, 14.936], [-2.107, 10.514, 14.941], [0.272, 9.819, 15.502], [-1.829, 5.853, 15.555], [-5.766, 9.794, 15.598], [-3.84, 13.664, 15.644], [-3.941, 11.379, 16.783], [-5.876, 7.535, 16.831], [-0.099, 7.576, 16.848], [0.917, 4.834, 16.826], [2.835, 8.611, 16.88], [-1.006, 12.455, 16.883], [-2.967, 8.598, 16.919], [-2.007, 3.692, 16.965], [0.086, 9.801, 18.059], [-1.81, 5.973, 18.069], [-5.63, 9.794, 18.099], [-3.705, 13.611, 18.122], [-2.257, 10.686, 18.862], [-4.183, 6.824, 18.869], [-0.248, 2.992, 18.865], [1.637, 6.83, 18.866], [1.851, 9.082, 20.082], [-0.082, 5.238, 20.1], [-2.011, 12.914, 20.127], [-3.934, 9.073, 20.126], [-2.968, 4.159, 20.088], [-1.058, 8.002, 20.104], [-6.82, 8.003, 20.119], [-4.918, 11.838, 20.129], [-2.231, 10.67, 21.369], [-4.138, 6.842, 21.365], [-0.287, 3.002, 21.365], [1.621, 6.843, 21.364], [0.153, 9.79, 22.091], [-1.798, 5.935, 22.149], [-5.645, 9.778, 22.169], [-3.707, 13.633, 22.114], [-5.839, 7.523, 23.436], [-3.922, 11.388, 23.397], [-1.984, 3.68, 23.428], [-0.077, 7.543, 23.387], [-0.981, 12.465, 23.323], [-2.932, 8.618, 23.366], [2.86, 8.622, 23.334], [0.924, 4.787, 23.356], [-0.026, 9.821, 24.566], [-1.82, 5.946, 24.671], [-5.64, 9.784, 24.687], [-3.878, 13.672, 24.585], [-2.22, 10.642, 25.43], [-4.055, 6.834, 25.44], [-0.19, 2.991, 25.417], [1.625, 6.829, 25.458]]}, "structure_relaxed_in_r2scan": {"lattice_angstrom": [[3.846, 7.693, 0.0], [-7.693, 7.693, 0.0], [-0.401, -3.921, 42.03]], "species": ["Zn", "Zn", "Zn", "Zn", "Y", "Y", "Y", "Y", "Zn", "Zn", "Zn", "Zn", "Zn", "Zn", "Zn", "Zn", "Zn", "Si", "Zn", "Zn", "Zn", "Y", "Y", "Y", "Y", "Y", "Si", "Si", "Si", "Si", "Si", "Si", "Si", "Si", "Si", "Si", "Si", "Si", "Si", "Si", "Si", "Si", "Si", "Si", "Si", "Si", "Si", "Si", "Si", "Si", "Si", "Si", "Si", "Si", "Si", "Si", "Si", "Si", "Si", "Si", "Si", "Si", "Si", "Si", "Si", "Si", "Si", "Si", "Si", "Si", "Si", "Si", "Si", "Si", "Si", "Si", "Si", "Si", "Si", "Si", "Si", "Si", "Si", "Si", "Si", "Si", "Si", "Si", "Si", "Si", "Si", "Si", "Si", "Si", "Si", "Si", "Si", "Si", "Si", "Si", "Si", "Si", "Si", "Si", "Si", "Si", "Si", "Si", "Si", "Si", "Si", "Si", "Si", "Si", "Si", "Si", "Si", "Si", "Si", "Si", "Si", "Si", "Y", "Y", "Si", "Si", "Si", "Si", "Si", "Si", "Y", "Zn", "Y", "Y", "Y", "Zn", "Zn", "Zn", "Zn", "Zn", "Zn", "Zn", "Zn", "Zn", "Zn", "Zn", "Zn", "Zn", "Zn", "Y", "Y", "Y", "Y", "Zn", "Zn", "Zn", "Zn", "Zn", "Zn", "Zn", "Zn", "Zn", "Zn", "Zn", "Zn", "Zn", "Y", "Y", "Y", "Y", "Zn", "Zn", "Zn", "Zn", "Zn", "Zn", "Zn", "Zn", "Zn", "Zn", "Zn", "Zn", "Y", "Y", "Y", "Y", "Zn", "Zn", "Zn", "Zn", "Zn", "Zn", "Zn", "Zn"], "cartesian_positions_angstrom": [[-5.522, 9.287, -15.978], [-1.646, 5.526, -15.96], [0.217, 9.192, -15.607], [-3.605, 13.028, -15.529], [3.145, 8.169, -15.201], [-0.662, 12.049, -15.199], [1.013, 4.273, -15.151], [-2.893, 8.148, -15.143], [-5.933, 6.769, -14.0], [-2.311, 2.827, -13.916], [-0.091, 7.238, -14.063], [-3.825, 11.08, -13.996], [-5.777, 9.346, -13.602], [-2.003, 5.453, -13.611], [-4.649, 13.426, -13.2], [-0.846, 9.574, -13.262], [-0.188, 2.501, -12.754], [-3.984, 6.388, -12.584], [0.248, 5.352, -12.507], [-3.625, 9.178, -12.446], [-6.977, 7.76, -11.95], [1.68, 7.835, -11.548], [-1.981, 11.692, -11.482], [-1.743, 7.566, -11.165], [-5.595, 11.371, -11.144], [-2.07, 3.932, -11.102], [-3.865, 13.592, -10.403], [-0.083, 9.704, -10.253], [-0.032, 1.875, -10.296], [-3.953, 5.94, -10.226], [0.105, 5.735, -10.118], [-3.746, 9.52, -10.099], [1.898, 9.581, -8.862], [-2.025, 13.528, -8.887], [2.036, 5.791, -8.829], [-5.782, 9.542, -8.862], [-1.93, 5.784, -8.806], [-1.878, 9.655, -8.754], [-1.916, 3.827, -7.494], [-5.728, 11.509, -7.514], [-1.913, 11.606, -7.475], [1.926, 7.693, -7.457], [-1.912, 7.706, -7.443], [-5.8, 7.686, -7.465], [3.838, 7.701, -6.101], [0.028, 3.852, -6.148], [0.008, 7.682, -6.105], [0.007, 11.55, -6.126], [-3.86, 7.69, -6.122], [-3.832, 11.535, -6.123], [0.0, 1.923, -4.76], [0.0, 5.77, -4.76], [0.0, 9.616, -4.76], [-3.846, 5.77, -4.76], [-3.846, 9.616, -4.76], [-3.846, 13.462, -4.76], [-1.923, 13.462, -3.4], [-5.77, 9.616, -3.4], [1.923, 5.77, -3.4], [1.923, 9.616, -3.4], [-1.923, 5.77, -3.4], [-1.923, 9.616, -3.4], [-5.77, 7.693, -2.04], [-5.77, 11.539, -2.04], [1.923, 7.693, -2.04], [-1.923, 3.846, -2.04], [-1.923, 7.693, -2.04], [-1.923, 11.539, -2.04], [0.0, 11.539, -0.68], [-3.846, 7.693, -0.68], [-3.846, 11.539, -0.68], [3.846, 7.693, -0.68], [0.0, 3.846, -0.68], [0.0, 7.693, -0.68], [-3.846, 5.77, 0.68], [-3.846, 9.616, 0.68], [-3.846, 13.462, 0.68], [0.0, 1.923, 0.68], [0.0, 5.77, 0.68], [0.0, 9.616, 0.68], [1.923, 9.616, 2.04], [-1.923, 5.77, 2.04], [-1.923, 9.616, 2.04], [-1.923, 13.462, 2.04], [-5.77, 9.616, 2.04], [1.923, 5.77, 2.04], [-1.923, 3.846, 3.4], [-1.923, 7.693, 3.4], [-1.923, 11.539, 3.4], [-5.77, 7.693, 3.4], [-5.77, 11.539, 3.4], [1.923, 7.693, 3.4], [3.846, 7.693, 4.76], [0.0, 3.846, 4.76], [0.0, 7.693, 4.76], [0.0, 11.539, 4.76], [-3.846, 7.693, 4.76], [-3.846, 11.539, 4.76], [-0.007, 1.923, 6.101], [0.026, 5.768, 6.116], [-0.009, 9.626, 6.111], [-3.837, 5.767, 6.126], [-3.847, 9.61, 6.126], [-3.87, 13.457, 6.147], [-1.924, 1.945, 7.438], [-1.891, 5.742, 7.449], [-1.926, 9.557, 7.488], [-1.927, 13.389, 7.478], [-5.785, 9.634, 7.464], [1.906, 5.802, 7.55], [-5.795, 7.679, 8.761], [-1.876, 3.839, 8.808], [-1.842, 7.62, 8.831], [1.916, 7.795, 8.868], [-1.926, 11.449, 8.864], [1.889, 3.846, 8.876], [-3.76, 7.786, 10.079], [-3.753, 3.894, 10.165], [0.01, 7.765, 10.279], [-0.055, 3.924, 10.289], [-0.075, 0.233, 10.305], [-3.882, 11.565, 10.402], [-1.899, 13.43, 10.914], [-5.609, 9.541, 11.09], [2.981, 5.978, 11.389], [0.536, 5.831, 11.534], [-0.144, 9.753, 11.549], [-3.98, 7.276, 12.388], [-2.305, 10.734, 12.424], [-0.208, 2.915, 12.483], [-3.061, 4.421, 13.122], [1.7, 9.168, 13.326], [-1.185, 7.922, 13.465], [-7.048, 7.893, 13.516], [-5.073, 11.964, 13.592], [-0.16, 5.225, 13.78], [-4.0, 9.212, 13.846], [-2.046, 12.81, 13.97], [1.589, 6.987, 14.696], [-4.106, 6.8, 14.899], [-0.532, 3.053, 14.954], [-2.066, 10.488, 14.918], [0.331, 9.76, 15.508], [-1.829, 5.823, 15.56], [-5.789, 9.783, 15.593], [-3.829, 13.669, 15.65], [-3.906, 11.36, 16.698], [-5.833, 7.521, 16.8], [-0.06, 7.562, 16.845], [0.953, 4.82, 16.826], [2.889, 8.602, 16.906], [-0.965, 12.441, 16.844], [-2.934, 8.581, 16.921], [-1.975, 3.671, 17.003], [0.087, 9.793, 18.052], [-1.794, 5.964, 18.057], [-5.607, 9.762, 18.102], [-3.67, 13.581, 18.111], [-2.273, 10.715, 18.859], [-4.201, 6.838, 18.861], [-0.228, 2.999, 18.89], [1.642, 6.838, 18.876], [1.821, 9.097, 20.059], [-0.118, 5.246, 20.1], [-2.038, 12.925, 20.12], [-3.963, 9.081, 20.12], [-3.015, 4.173, 20.08], [-1.094, 8.012, 20.098], [-6.862, 8.013, 20.148], [-4.969, 11.855, 20.141], [-2.236, 10.693, 21.366], [-4.148, 6.858, 21.363], [-0.321, 3.024, 21.39], [1.603, 6.871, 21.37], [0.189, 9.771, 22.082], [-1.787, 5.91, 22.163], [-5.635, 9.771, 22.188], [-3.705, 13.613, 22.128], [-5.821, 7.521, 23.477], [-3.881, 11.385, 23.422], [-1.952, 3.677, 23.508], [-0.047, 7.541, 23.422], [-0.964, 12.458, 23.337], [-2.888, 8.623, 23.362], [2.877, 8.617, 23.367], [0.977, 4.794, 23.365], [-0.042, 9.82, 24.549], [-1.837, 5.957, 24.676], [-5.622, 9.768, 24.701], [-3.911, 13.672, 24.585], [-2.236, 10.659, 25.46], [-4.059, 6.857, 25.442], [-0.137, 3.009, 25.44], [1.601, 6.868, 25.507]]}}], "notes_on_the_results": {"notes": ["at electron barriers under 0.11 eV the Fermi level is inside r²SCAN's own conduction band, whose electrons may hold the barrier up", "in its cell the two crystals have mixed, so the interface isn't abrupt: the barrier there is that of the mixed layer found, and not of the contact's own crystal and face, and the interface energy includes the heat of that reaction, as far as this thin cell and short search let it go", "the search could add or remove atoms at the chemical potentials given, as if from a reservoir, and the interface energy includes what that gained; had the two crystals been their only source, with pure elements left over, the same cells would give 0.98 J/m², or less if those elements reacted in turn"]}, "run_times": ["structure search with the learned potential PET-MAD (194 atoms): 895 s on 16 vCPUs (AMD EPYC).", "r²SCAN relaxation in our DFT code (194 atoms): 228 s on 16 vCPUs (Intel Xeon).", "r²SCAN single point in our DFT code (194 atoms): 335 s on 60 vCPUs (AMD EPYC)."]}